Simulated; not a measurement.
{"formula": "TaAl3", "space_group": "I4/mmm", "property": "core-level shift in X-ray photoemission", "of": {"line": "Ta 4f", "reference": "tantalum, in space group 229"}, "method": {"name": "r²SCAN without spin–orbit coupling, with a core electron lifted to the Fermi level on one atom in a supercell of 36 atoms, and the valence electrons relaxed (ΔSCF). Our own script subtracts the reference crystal's result", "program": "VASP 6.6.1", "known_error": "In our tests on 43 lines of metals it missed the measured shifts by 0.3 eV on average, and Pd's and Pt's in intermetallics were about 0.6 too high."}, "notes": ["A positive shift is a higher binding energy than the reference's. The initial-state part is from the level's depth in the ground state, and the screening part is positive where the hole is screened less well than in the reference. Satellites, vibrations and surfaces are left out.", "The level's depth is from the crystal's own cell, and the screening part from two runs of the supercell with the same settings, with the hole and without. There the hole's atom is a species of its own, and the others may have softer PAW files.", "The reference was calculated at its measured structure."], "structure": {"cell": {"a": 3.836, "c": 8.505}, "sites": [["Ta", "2a", 0, 0, 0], ["Al", "2b", 0, 0, 0.5], ["Al", "4d", 0, 0.5, 0.25]], "relaxed_in": "r²SCAN", "starting_structure": "a measured one from the Crystallography Open Database"}, "values": {"binding_energy_from_the_fermi_level_eV": 22.45, "binding_energy_shift_eV": 0.85, "initial_state_part_eV": 0.69, "screening_part_eV": 0.15, "counted_from": "the Fermi level", "reference_counted_from": "the Fermi level"}, "ground_state": {"method": "r²SCAN", "program": "our DFT code", "energy_above_hull_meV_per_atom": 0, "magnetic_order": "none"}, "run_times": {"this_property": ["VASP, r²SCAN ground state with its core levels, 2 runs: 19 s (1 atom, 23×23×23 k-mesh) and 39 s (4 atoms, 3,456 k-points) on 16 vCPUs (AMD EPYC).", "VASP, r²SCAN ΔSCF core-level binding energy from a ground state and a core-hole run, 2 runs: 2.1 min (36 atoms, 45 k-points) and 5.0 min (27 atoms, 4×4×4 k-mesh) on 16 vCPUs (Intel Xeon).", "Together these used 2.2 vCPU-hours.", "Its runs, timed or not, include those on its reference."]}}